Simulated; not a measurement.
{"formula": "Ni3Si", "space_group": "Pm-3m", "property": "the elastic constants, and the bulk, shear and Young's moduli, in a hybrid", "method": {"name": "small strains in a hybrid, starting from the crystal as relaxed in B3LYP", "program": "dft", "run_in": "B3LYP", "as_run": ["The DFT code strained the relaxed crystal in B3LYP. Its stresses are corrected for a coarse k-mesh by runs of r²SCAN. r²SCAN has next to no gap there, so that correction is rough. With unscreened exchange a metal's shear constants may be further off."], "in_general": "The crystal is strained slightly along each independent direction, in the hybrid that relaxed it and its own magnetic order. Each cell's atoms are relaxed on a coarse k-mesh, and r²SCAN's change of stress on a fine one corrects for that, except in a magnetic or correlated insulator, or where a strain nearly closes r²SCAN's gap. The moduli are Hill's means at 0 K. The DFT code relaxes the crystal and each strained cell's atoms, and gives the stresses. Our own scripts combine them and fit the constants."}, "caution": "Some of these results are doubtful; see the notes after them.", "structure": {"cell": {"a": 3.511}, "sites": [["Ni", "3c", 0, 0.5, 0.5], ["Si", "1a", 0, 0, 0]], "relaxed_in": "B3LYP", "starting_structure": "a calculated one from the Materials Project"}, "values": {"bulk_modulus_in_GPa": 203, "shear_modulus_in_GPa": 89, "Young's_modulus_in_GPa": 233}, "notes_on_the_results": {"notes": ["The DFT code strained the relaxed crystal in B3LYP. Its stresses are corrected for a coarse k-mesh by runs of r²SCAN. r²SCAN has next to no gap there, so that correction is rough. With unscreened exchange a metal's shear constants may be further off.", "Elastic constants in GPa (atoms relaxed under strains of about 2%): C₁₁ = 292, C₁₂ = 159, C₄₄ = 108.", "A polycrystal, by Hill's mean: bulk modulus 203 GPa, shear modulus 89.0 GPa, Young's modulus 233 GPa, Poisson's ratio 0.31.", "With 686 k-points on the coarse mesh in place of 500, the bulk and shear moduli are 203 and 89.8 GPa, and single strains' stiffnesses move by up to 2%.", "Held at the hybrid's lattice and not its own, and with its atoms relaxed, r²SCAN gives a bulk modulus of 198 GPa and a shear modulus of 102 GPa."], "on_the_method": {"caveats": ["With 686 k-points on the coarse mesh in place of 500, the bulk and shear moduli are 203 and 89.8 GPa, and single strains' stiffnesses move by up to 2%."]}}, "run_times": {"this_calculation": ["r²SCAN relaxation in a fixed cell for the elastic constants, 3 runs (4 atoms, 21×21×21 k-mesh, 1 step): 4 to 24 s each on 16 vCPUs (AMD EPYC), summing to 51 s.", "B3LYP relaxation in a fixed cell for the elastic constants, 2 runs (4 atoms, 500 k-points, 1 step): 44 to 68 s each on 16 vCPUs.", "r²SCAN single point for the elastic constants, 4 runs (4 atoms): from 3 s (500 k-points) to 5 s (686 k-points) on 4 vCPUs (AMD EPYC), summing to 16 s.", "r²SCAN single point for the elastic constants, 2 runs (4 atoms, 21×21×21 k-mesh): 19 to 20 s each on 16 vCPUs (Intel Xeon).", "B3LYP single point for the elastic constants, 2 runs (4 atoms, 686 k-points): 87 s to 2.1 min each on 16 vCPUs (Intel Xeon).", "Together these used 1.9 vCPU-hours."]}}